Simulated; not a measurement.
{"formula": "MnAuSb", "space_group": "F-43m", "property": "Mössbauer parameters", "of": {"nucleus": "121Sb"}, "method": {"name": "r²SCAN", "program": "dft", "known_error": "In our tests its isomer shifts missed 16 measured ones by 0.5 mm/s on average, and its quadrupole couplings missed 83 measured ones of various elements, three of them Sb's, by 10% in the median."}, "notes": ["The parameters are for atoms at rest. Velocities are for the γ ray of 37.13 keV. The coupling is eQVzz, for the ground level's tabulated quadrupole moment Q of −543 mb (Stone, IAEA, INDC(NDS)-0833, 2021).", "The hyperfine field rests on the calculated magnetic order, leaves out its orbital and dipolar parts, and isn't given as a value. At Sb in Pd₂MnSb it was 15% too large (Phys. Rev. C 13, OSTI 7362589).", "The isomer shift is against InSb, from the density at the nucleus by a straight line that is fitted to the measured shifts of 16 sites. In our tests that line put InSb itself at +0.47 mm/s, and not at zero. How well it ranks similar crystals hasn't been tested.", "Spin–orbit coupling is left out, which can move the gradients at and beside Au and Sb. In our tests it moved some heavy elements' by next to nothing, and Bi's in Bi₂Se₃ by over half.", "The gradients are those of the magnetic state, whose order, uneven filling of the orbitals or slight distortion can give a site a gradient or an asymmetry that the structure's symmetry forbids.", "The remaining notes are on the crystal's structure and ground state.", "r²SCAN can give a metal moments that are too large, or that the real one lacks, and can choose the wrong order.", "r²SCAN's large moments on Mn made several metals' volumes over 5% too large in our tests."], "caution": "Some of these results are doubtful; see the notes after them.", "structure": {"cell": {"a": 6.415}, "sites": [["Mn", "4a", 0, 0, 0], ["Au", "4c", 0.25, 0.25, 0.25], ["Sb", "4b", 0.5, 0.5, 0.5]], "relaxed_in": "r²SCAN", "starting_structure": "a measured one from the Crystallography Open Database"}, "values": {"sites": {"Sb": {"isomer_shift_mm_per_s": 0.28, "quadrupole_coupling_mm_per_s": -0.21, "Vzz_1e21_V_per_m2": 0.47, "asymmetry": 0, "Vzz_axis": "along ⟨100⟩", "contact_hyperfine_field_T": null}}}, "ground_state": {"method": "r²SCAN", "program": "dft", "energy_above_hull_meV_per_atom": 35, "magnetic_order": "antiferromagnetic"}, "notes_on_the_results": {"notes": ["At Sb, a coarser mesh of k-points changes the quadrupole coupling by 0.01 mm/s.", "At Sb the calculation gives a contact hyperfine field of zero.", "By Löwdin's projections, Sb's valence shell holds 1.79 s and 4.04 p electrons, of which the p orbital along the axis of Vzz holds 1.35 electrons, and the two across it 1.35 each on average. These counts move charge from anions to cations, so they compare only between sites with like neighbours, and to about 0.03 electron. In our tests an imbalance of under 0.2 electron followed the gradient poorly. In a few test crystals an s electron was worth about −19 mm/s of shift, and a p electron +1.", "The structure's symmetry would allow no gradient at Sb, but the magnetic order, or a distortion too slight to be shown, breaks that symmetry.", "The remaining notes are on the crystal's structure and ground state.", "In its magnetic order, a distortion strains the crystal by up to 0.9%, which is averaged out in the structure that is given."]}, "run_times": {"this_property": ["r²SCAN single point with electric field gradients, 2 runs (12 atoms, spin-polarised): 28 s (392 k-points) and 37 s (800 k-points) on 16 vCPUs (AMD EPYC).", "r²SCAN single point (12 atoms, 864 k-points, spin-polarised): 60 s on 16 vCPUs (AMD EPYC).", "Together these used 33 vCPU-minutes."]}}